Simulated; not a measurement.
{"film": "organosilicate glass (SiCOH) with one methyl group to three Si", "guest": "Cd", "method": "Plane-wave PAW DFT in our DFT code, at Γ, in fixed periodic cells with one added atom of the guest. Many starts were proposed by a learned potential, and r²SCAN found every structure here, with a cutoff of 330 eV, coarse grids and a held total spin. Energies are single points at those structures, with a free spin and the program's search for lower electronic states, in r²SCAN, r²SCAN+rVV10 and PBEsol at 570 eV, and in HSE06 and DD-PBE0 at 510 eV. (The cutoffs are smooth, and the program's warnings quote their upper ends, 10% higher.) Another method may prefer another site, spin or path than r²SCAN's. DD-PBE0 is PBE0 with 1/ε∞ of exact exchange, here 0.48. A full shell with a wide gap was tested for a magnetic state only in r²SCAN. There is no spin–orbit coupling, and no thermal or zero-point term. A cell's highest filled and lowest empty Kohn–Sham levels are given where they lie at the guest, shifted for its images, which can put them outside the gap.", "cells": "The film is modelled by 5 periodic cells, with no surface, which were chosen from 12 for a low energy and a wide gap. Each was built from chosen groups, with no dangling bond, by Wooten, Winer and Weaire's bond switching on our own rough springs, at a chosen 1.72 g/cm³, so its chemistry is assumed, and a deposited film has more defects. The learned potential PET-MAD-S 1.6 then relaxed each, with or without a brief anneal, and kept whichever of 60 or more local disturbances lowered it, and r²SCAN+rVV10 relaxed it to zero stress. This record uses 3 of them.", "check_against_measurements": "We found no measured energy of solution or charge level to check these against. Ten ions' bonds in silica, two silicate glasses and As₂Se₃ were a mean of 3.7% from those in X-ray absorption, and mostly too long, which missed our mark of 3%. The measured ions have compensating charges nearby, which these lack, and six are in a glass of another composition.", "known_errors": "Cells scatter by a median 0.14 eV, and in 10 trials another seed's first search moved the stablest energy by a mean of 0.15 eV (each about 6% of a typical one), and at worst by 0.65 eV. In cells four times as large, 9 energies at charge +1 moved by a mean of 0.02 eV (about 1%), 16 at +2 by 0.10 eV (2%), and 10 at higher charges by 0.25 eV (5%), and at worst by 0.53 eV. About a tenth of charged sites have a potential that is centred away from the guest, and can be further off. VASP's r²SCAN, at the same structures, differed from 21 energies of solution by a mean of 0.04 eV (1.5%). A search twice as hard found a site over 0.1 eV lower for 16 of 81 charges, and ended that much higher for 3. Real films have rarer and deeper sites, and other defects, than a few small cells do, and their density may differ.", "film_alone": {"atoms_in_a_cell": {"Si": 30, "C": 10, "O": 55, "H": 30}, "density_g_per_cm3": 1.79, "r²SCAN_permittivity_at_Γ_as_a_median_of_three_cells": {"static": 3.27, "optical": 2.07}, "gap_at_Γ_eV": {"r²SCAN": 6.36, "r²SCAN+rVV10": 6.22, "PBEsol": 5.68, "HSE06": 7.25, "DD-PBE0": 10.12}}, "definitions": "An energy of solution is that of moving one atom from its own crystal (hcp Cd, relaxed in each semilocal method on a dense mesh), or from the vacuum, to the lowest site found in a cell. Any electrons go to or from the middle of that method's gap. A real contact sets another Fermi level, and each eV higher adds the charge × 1 eV, so a negative energy needn't mean that the metal dissolves. A charge is the whole cell's, and needn't be the guest's oxidation state. Its images are corrected by Kumagai and Oba's scheme. Charges from 0 to +2 were tried. A learned potential relaxed over 100 starts in a cell, in its voids and its bonds, and at each charge r²SCAN relaxed the lowest few and some others. The guest replaces no atom, so a slow reaction with the film could end lower. A charge has values only if r²SCAN leaves no loose electron, hole or spin in the film in at least half of the cells, though the film's own bonds may take up or give a pair of electrons. A level under 0 or over the gap lies in a band. Two of the film's atoms count as bonded up to 0.33 Å over their covalent radii's sum, unless both are Si, Ge, B or P and they share two or more N, O or C neighbours. A bond is listed as broken or made only if their distance also changes by over 0.5 Å, and a metal's contacts with metals, Si or Ge aren't listed.", "stablest_charge_at_mid-gap": {"r²SCAN": "0", "r²SCAN+rVV10": "0", "PBEsol": "0", "HSE06": "0", "DD-PBE0": "0"}, "its_mean_energy_of_solution_eV": {"from_its_crystal": {"r²SCAN": 0.99, "r²SCAN+rVV10": 1.0, "PBEsol": 1.15}, "from_the_free_atom": {"r²SCAN": -0.08, "r²SCAN+rVV10": -0.33, "PBEsol": -0.04, "HSE06": 0.1, "DD-PBE0": 0.12}}, "mean_charge_levels_over_the_valence_edge_eV": {"r²SCAN": {"+2/+1": 1.76, "+1/0": 2.11}, "r²SCAN+rVV10": {"+2/+1": 1.8, "+1/0": 2.15}, "PBEsol": {"+2/+1": 1.59, "+1/0": 1.67}, "HSE06": {"+2/+1": 2.42, "+1/0": 2.67}, "DD-PBE0": {"+2/+1": 4.25, "+1/0": 4.61}}, "methods_agree_on": {"the_stablest_charge": true, "the_sign_from_its_crystal": true, "the_sign_from_the_free_atom": false}, "by_charge": {"0": {"mean_from_its_crystal_eV": {"r²SCAN": 0.99, "r²SCAN+rVV10": 1.0, "PBEsol": 1.15}, "mean_from_the_free_atom_eV": {"r²SCAN": -0.08, "r²SCAN+rVV10": -0.33, "PBEsol": -0.04, "HSE06": 0.1, "DD-PBE0": 0.12}, "r²SCAN_lowest_sites": {"cell 1": {"from_its_crystal_eV": 1.02, "film's_bonds_changed": "none", "neighbours_Å": "none (the nearest is H at 2.94)", "guest's_Bader_charge_e": 0.09, "cell's_moment_μB": 0, "highest_filled_level": {"over_the_film's_valence_edge_eV": 2.35, "share_on_the_guest": 0.74}, "atoms_within_3.6_Å_of_the_guest_xyz": "H 1.90 -1.96 1.10; H 2.67 1.68 -0.35; O -2.25 2.27 -0.82; O -0.11 -2.67 -2.02; H -0.73 2.72 1.83; H 0.23 -2.38 2.59"}, "cell 2": {"from_its_crystal_eV": 1.0, "film's_bonds_changed": "none", "neighbours_Å": "none (the nearest is H at 2.86)", "guest's_Bader_charge_e": 0.1, "cell's_moment_μB": 0, "highest_filled_level": {"over_the_film's_valence_edge_eV": 2.27, "share_on_the_guest": 0.74}, "atoms_within_3.6_Å_of_the_guest_xyz": "H -0.69 2.02 -1.90; H 1.34 -1.10 2.67; H -0.20 3.21 0.56; H 2.68 -0.29 1.86; O 0.26 -2.94 -1.58; O -2.69 -1.25 1.86; H 2.11 -0.64 -2.81"}, "cell 3": {"from_its_crystal_eV": 0.94, "film's_bonds_changed": "none", "neighbours_Å": "none (the nearest is H at 3.37)", "guest's_Bader_charge_e": 0.08, "cell's_moment_μB": 0, "highest_filled_level": {"over_the_film's_valence_edge_eV": 2.38, "share_on_the_guest": 0.81}, "atoms_within_3.6_Å_of_the_guest_xyz": "H -0.58 1.92 -2.71; O 3.38 -0.81 -0.65; O -2.12 1.67 2.31"}}}, "+1": {"mean_from_its_crystal_eV": {"r²SCAN": 2.06, "r²SCAN+rVV10": 1.96, "PBEsol": 2.33}, "mean_from_the_free_atom_eV": {"r²SCAN": 0.99, "r²SCAN+rVV10": 0.63, "PBEsol": 1.13, "HSE06": 1.05, "DD-PBE0": 0.57}, "r²SCAN_lowest_sites": {"cell 1": {"from_its_crystal_eV": 2.06, "charge_correction_in_that_eV": 0.49, "film's_bonds_changed": "none", "neighbours_Å": "O 2.54, O 2.59, O 2.62", "guest's_Bader_charge_e": 0.84, "cell's_moment_μB": 1.0, "guest's_Hirshfeld_moment_μB": 0.72, "highest_filled_level": {"over_the_film's_valence_edge_eV": 0.73, "share_on_the_guest": 0.66}, "lowest_empty_level": {"over_the_film's_valence_edge_eV": 2.04, "share_on_the_guest": 0.65}, "atoms_within_3.6_Å_of_the_guest_xyz": "O -1.63 -1.88 0.50; O 0.35 -1.50 2.09; O 1.95 0.12 -1.74; O 1.27 -2.35 -1.61; H -1.89 -1.03 -2.34; H -2.88 0.12 -1.41; Si 2.54 -1.37 -1.43; Si -1.05 -2.40 1.96; O 2.99 -1.35 0.12; C -2.84 -0.90 -1.80; O 0.75 3.40 0.36"}, "cell 2": {"from_its_crystal_eV": 2.02, "charge_correction_in_that_eV": 0.45, "film's_bonds_changed": "none", "neighbours_Å": "O 2.36, O 2.47", "guest's_Bader_charge_e": 0.83, "cell's_moment_μB": 1.0, "guest's_Hirshfeld_moment_μB": 0.72, "highest_filled_level": {"over_the_film's_valence_edge_eV": 0.66, "share_on_the_guest": 0.66}, "lowest_empty_level": {"over_the_film's_valence_edge_eV": 2.07, "share_on_the_guest": 0.65}, "atoms_within_3.6_Å_of_the_guest_xyz": "O -0.40 0.97 2.11; O 1.30 1.74 -1.18; O 1.51 -0.68 2.27; O 1.37 -0.29 -2.84; H 2.77 -1.69 -0.37; Si 0.86 0.54 3.11; H 1.59 -2.91 0.17; Si 2.17 1.03 -2.42; H -2.88 -1.61 -1.30; Si -1.73 1.88 2.47; C 2.57 -2.47 0.37"}, "cell 3": {"from_its_crystal_eV": 2.09, "charge_correction_in_that_eV": 0.48, "film's_bonds_changed": "none", "neighbours_Å": "O 2.52, O 2.54, O 2.65", "guest's_Bader_charge_e": 0.83, "cell's_moment_μB": 1.0, "guest's_Hirshfeld_moment_μB": 0.71, "highest_filled_level": {"over_the_film's_valence_edge_eV": 0.91, "share_on_the_guest": 0.66}, "lowest_empty_level": {"over_the_film's_valence_edge_eV": 2.27, "share_on_the_guest": 0.64}, "atoms_within_3.6_Å_of_the_guest_xyz": "O -1.23 0.58 2.12; O 1.24 0.06 2.21; O -0.62 2.49 -0.66; O 2.53 0.53 -1.16; O 0.61 1.31 -2.73; Si 0.13 1.05 2.94; H 2.06 -2.43 0.47; Si 1.94 0.38 -2.70; H 0.79 -2.96 1.58; Si -2.77 1.06 1.83; Si 0.06 2.74 -2.16; O -3.41 -0.06 0.87; O 1.48 -1.13 -3.02; C 1.83 -2.65 1.52; O 0.42 2.57 2.47"}}}, "+2": {"mean_from_its_crystal_eV": {"r²SCAN": 3.48, "r²SCAN+rVV10": 3.27, "PBEsol": 3.59}, "mean_from_the_free_atom_eV": {"r²SCAN": 2.41, "r²SCAN+rVV10": 1.94, "PBEsol": 2.39, "HSE06": 2.26, "DD-PBE0": 1.38}, "r²SCAN_lowest_sites": {"cell 1": {"from_its_crystal_eV": 3.57, "charge_correction_in_that_eV": 1.84, "film's_bonds_changed": "none", "neighbours_Å": "O 2.25, O 2.26, O 2.32, O 2.36, O 2.48", "guest's_Bader_charge_e": 1.41, "cell's_moment_μB": 0, "lowest_empty_level": {"over_the_film's_valence_edge_eV": 2.39, "share_on_the_guest": 0.43}, "atoms_within_3.6_Å_of_the_guest_xyz": "O 1.91 0.45 1.11; O -1.76 -1.35 -0.45; O -1.02 1.62 1.30; O 0.50 0.28 -2.29; O -0.55 2.14 -1.12; H 0.35 -2.41 0.55; C 1.09 -2.37 1.36; O -1.70 -1.32 2.09; Si 2.46 -1.14 1.31; Si -1.41 2.73 0.12; Si -0.05 1.82 -2.65; Si -2.76 -1.51 0.89; O 1.72 -1.97 -1.99; Si 0.71 -1.21 -3.00; Si -2.13 -1.53 -2.07; H 0.57 -2.43 2.31; Si -0.41 1.82 2.84; O -0.18 0.32 3.40; O -0.75 -1.92 -2.82; Si 2.31 2.02 1.68"}, "cell 2": {"from_its_crystal_eV": 3.26, "charge_correction_in_that_eV": 1.8, "film's_bonds_changed": "none", "neighbours_Å": "O 2.26, O 2.30, O 2.31, O 2.40, O 2.45, O 2.53", "guest's_Bader_charge_e": 1.43, "cell's_moment_μB": 0, "lowest_empty_level": {"over_the_film's_valence_edge_eV": 2.4, "share_on_the_guest": 0.45}, "atoms_within_3.6_Å_of_the_guest_xyz": "O 1.73 0.21 -1.43; O -1.63 -1.45 0.73; O 0.58 0.70 2.12; O -1.32 -1.01 -1.73; O 1.27 -2.04 -0.51; O -1.10 2.10 0.90; Si -2.53 -1.45 -0.68; Si 0.09 2.28 2.00; Si 2.55 -1.25 -1.21; Si 1.34 1.15 -2.77; Si -1.07 -2.53 1.92; O -0.28 -1.60 2.99; O 0.00 0.50 -3.38; Si 0.47 -0.28 3.48; Si -0.88 -0.86 -3.33; O 1.05 2.62 -2.18"}, "cell 3": {"from_its_crystal_eV": 3.6, "charge_correction_in_that_eV": 1.85, "film's_bonds_changed": "none", "neighbours_Å": "O 2.25, O 2.34, O 2.36, O 2.37, O 2.39, O 2.60", "guest's_Bader_charge_e": 1.42, "cell's_moment_μB": 0, "lowest_empty_level": {"over_the_film's_valence_edge_eV": 2.24, "share_on_the_guest": 0.44}, "atoms_within_3.6_Å_of_the_guest_xyz": "O 1.10 1.69 1.00; O 0.21 -1.36 1.89; O -0.69 2.16 -0.64; O -1.91 -0.84 -1.12; O 2.20 -0.58 -0.74; O 0.32 -2.08 -1.53; Si 1.60 -1.26 -2.12; Si -1.27 -2.38 -1.23; Si 0.28 2.99 0.39; O 0.95 -0.03 -2.95; O -1.32 -2.87 0.32; H -2.73 0.36 1.64; Si -0.30 -2.93 1.57; Si 2.33 1.36 2.06; Si -3.35 -0.05 -0.72; Si -1.94 2.48 -1.69; O 1.61 0.43 3.17; Si 0.69 -0.86 3.43"}}}}, "doubts": ["Some of these results are doubtful; see the notes after them."], "notes_on_the_results": {"doubts": ["No lower charge than the stablest was tried."]}, "run_times": ["the guest's starting places, by geometry alone, 3 runs: 13 to 17 s each on 4 vCPUs (AMD EPYC 9755).", "relaxations with a learned potential, and not DFT, 18 runs (126 atoms): 3 to 24 s each on one shared H100.", "relaxations at each charge, in r²SCAN at the searches' cutoff, in our DFT code, 3 runs (126 atoms): 57 to 78 s each on one H100.", "single points in r²SCAN, then r²SCAN+rVV10, then PBEsol, with the search for lower states, in our DFT code, 12 runs (125 to 126 atoms): 50 to 293 s each on 8 vCPUs (AMD EPYC, AMD EPYC 9755, Intel Xeon).", "single points in HSE06, then DD-PBE0, with the search for lower states, in our DFT code, 3 runs (125 atoms): 14 to 23 s each on one H200.", "single points in HSE06, then DD-PBE0, with the search for lower states, in our DFT code, 9 runs (126 atoms): 16 to 32 s each on one H100.", "relaxations of the film with the guest taken out, in r²SCAN at the searches' cutoff, in our DFT code, 3 runs (125 atoms): 140 to 235 s each on 4 vCPUs (AMD EPYC 9755).", "the free atom in r²SCAN, in our DFT code (1 atoms): 21 s on 8 vCPUs (AMD EPYC).", "the free atom in r²SCAN+rVV10, in our DFT code (1 atoms): 33 s on 8 vCPUs (AMD EPYC).", "the free atom in PBEsol, in our DFT code (1 atoms): 8 s on 8 vCPUs (AMD EPYC).", "the free atom in HSE06, in our DFT code (1 atoms): 29 s on 8 vCPUs (AMD EPYC).", "the free atom in DD-PBE0, in our DFT code (1 atoms): 66 s on 8 vCPUs (AMD EPYC).", "the guest's own crystal, relaxed in r²SCAN, in our DFT code (2 atoms): 21 s on 8 vCPUs (AMD EPYC).", "the guest's own crystal, relaxed in r²SCAN+rVV10, in our DFT code (2 atoms): 26 s on 8 vCPUs (AMD EPYC).", "the guest's own crystal, relaxed in PBEsol, in our DFT code (2 atoms): 16 s on 8 vCPUs (AMD EPYC)."]}